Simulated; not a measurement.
{"formula": "Cs3Sr2PaSe6", "space_group": "C2/m", "property": "refractive index and optical absorption", "method": {"name": "r²SCAN+rVV10 by independent particles, moved to HSE06's gap, without excitons, local fields, phonons or spin–orbit coupling", "program": "dft", "known_error": "In our tests on 54 crystals with direct gaps over 1.2 eV, it missed the refractive index measured below the gap by 3% on average, while Abbe numbers were about a quarter too high, and absorption near the edge was often only half the measured."}, "notes": ["If p, d or f levels of Pa form a band edge, spin–orbit coupling mixes them, which can brighten a weak or forbidden transition, though not one that parity forbids, and can shrink the spread between polarisations. r²SCAN+rVV10 misplaces the f levels of Pa, so the transitions from or to them are unreliable.", "The onsets share the error of HSE06's gap. In our three tests on gaps that end in an empty f level, HSE06 without spin–orbit coupling lay 0 to 1.1 eV above the measured optical gap.", "Coordinates of k are in the reciprocal axes of the conventional cell.", "The remaining notes are on the crystal's structure and ground state.", "Few compounds of Pa have been made, so a missing competing phase is likelier than usual.", "The gap in r²SCAN+rVV10 is typically 20 to 30% too narrow, by our tests.", "With spin–orbit coupling a gap in r²SCAN+rVV10 is usually too narrow, so it needn't be nearer the real one than the gap without."], "caution": "Some of these results are doubtful; see the notes after them.", "structure": {"cell": {"a": 7.664, "b": 13.236, "c": 8.65, "beta": 107.01}, "sites": [["Cs", "2a", 0, 0, 0], ["Cs", "4g", 0, 0.3236, 0], ["Sr", "4h", 0, 0.1656, 0.5], ["Pa", "2d", 0, 0.5, 0.5], ["Se", "4i", 0.2643, 0, 0.6955], ["Se", "8j", 0.2146, 0.3487, 0.6905]], "relaxed_in": "r²SCAN+rVV10", "starting_structure": "a calculated one from the Alexandria database"}, "values": {"refractive_index_at_long_wavelengths": 2.14, "electronic_permittivity": 4.59, "refractive_index_at_589_nm": 2.26, "refractive_index_at_589_nm_by_polarisation": {"perpendicular to the ab plane": 2.24, "along b": 2.27, "along a": 2.27}, "birefringence_at_long_wavelengths": 0.025, "birefringence_at_589_nm": 0.038, "abbe_number": 11, "onset_of_direct_absorption_at_1_per_μm_eV": 3.24, "onset_above_band_gap_eV": 0.25, "onset_of_direct_absorption_at_10_per_μm_eV": 3.31, "direct_absorption_at_589_nm_per_μm": 0, "efficiency_of_an_ideal_solar_cell_0.5_μm_thick_by_direct_absorption_percent": 3.2}, "ground_state": {"method": "r²SCAN+rVV10", "program": "dft", "energy_above_hull_meV_per_atom": 0, "magnetic_order": "none"}, "notes_on_the_results": {"notes": ["Every transition is moved up by 0.99 eV, which makes the least direct gap 3.00 eV, as in HSE06. That is also its band gap, to within 0.02 eV.", "The transition across r²SCAN+rVV10's least direct gap, at a point near k = (0.08, 1, 0.4), is weak: its Kane energy 2|p|²/m is 0.02 eV, as a mean over polarisations. The first transition at that point whose mean Kane energy is 1 eV or more lies 2.10 eV higher.", "Some polarisation reaches 1 per μm at 3.03 eV, and at 3.28 eV all of them do, a spread of 0.25 eV. The first polarisation lies along b and the last at 5° from c, 90° apart. In between, the strongest absorption falls back to 0.29 per μm, at 3.19 eV.", "Up to 10 eV, the mean ε₂, smoothed by 0.1 eV, has peaks of 3.6 at 3.7 eV, 6.1 at 5.3 eV and 6.0 at 8.3 eV.", "Sunlight (AM1.5G) offers 1.9 mA/cm² above the band gap of 2.99 eV, of which a film 500 nm thick on a mirror, with no reflection at its front, absorbs 1.3. With only the radiative loss of a perfect absorber with that gap, a film's efficiency would be 3.2%.", "Spin–orbit coupling, which is left out, narrows the least direct gap by 0.14 eV, and may move the onsets by as much."]}, "run_times": {"this_property": ["HSE06 single point with band energies (12 atoms, 3×3×3 k-mesh, bands at 8 k-points): 2.2 min on 16 vCPUs (AMD EPYC).", "r²SCAN+rVV10 single point with independent-particle optics (12 atoms, 45 k-points, 172 bands, k·p interpolation between the k-points): 2.1 min on 4 vCPUs (Intel Xeon).", "r²SCAN+rVV10 single point with independent-particle optics (12 atoms, 45 k-points, 1 k-point for the optics, 47 empty bands): 59 s on 4 vCPUs (Intel Xeon).", "Together these used 48 vCPU-minutes."]}}